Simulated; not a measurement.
{"series": "Permittivity and gap: a (001) superlattice of rutile TiO₂ and another oxide, with 3 and 3 planes of cations in turn, stress-free", "what_changes": "that oxide", "about": "These values are gathered from the members' own records, and the series may have further members that aren't given here. A pair of members is compared in the methods that have both. The methods disagree on it if two put it in opposite orders, each by more than any stated margin, and it's otherwise too close to tell if one is within that margin. Signs are counted likewise. A percentage is null where the mean size is within the margin. Agreement between methods doesn't show that they're right.", "quantities": [{"quantity": "1000 over the static permittivity normal to the layers", "methods_and_checks": ["DFT in VASP at 0 K, in small ordered cells, from structures that the learned potential PET-MAD proposed. Each functional has its own relaxations. A ferroelectric cell's permittivity is that of one frozen domain. So a dopant or strain that makes it more polar can lower it here, and yet raise it at room temperature, by bringing the Curie point nearer. No such permittivity has a check against measurements. Of the checks against measurements that bear on such cells, r²SCAN+rVV10 passed 1 and missed 2, as the members' records say. None was of a superlattice. Undoped rutile TiO₂ is much too soft here. Its permittivity in r²SCAN+rVV10 is about 270 along a and 440 along c, against a measured 90 and 167 at room temperature, and 115 and 251 at 4 K (Samara and Peercy). So it probably turns polar too readily with strain or dopants. In PBEsol even the stress-free crystal distorts, by its vibration at (½, ½, ¼), which the real one doesn't."], "members": [{"member": "GeO₂", "note": "By formal charges, its ions' shifts give a polarisation in µC/cm² of 10.2 in r²SCAN+rVV10, 12.2 in PBEsol and 11.3 in the LDA. Its own record lists a doubt.", "LDA": 39.4}, {"member": "HfO₂", "note": "By formal charges, its ions' shifts give a polarisation in µC/cm² of 8.1 in r²SCAN+rVV10, 10 in PBEsol and 5.3 in the LDA. Its own record lists a doubt.", "LDA": 15.9}, {"member": "SiO₂", "note": "By formal charges, its ions' shifts give a polarisation in µC/cm² of 16.8 in r²SCAN+rVV10, 18 in PBEsol and 18.5 in the LDA. Its own record lists a doubt.", "LDA": 45.8}, {"member": "SnO₂", "note": "By formal charges, its ions' shifts give a polarisation in µC/cm² of 8.4 in r²SCAN+rVV10, 10.1 in PBEsol and 6.7 in the LDA. Its own record lists a doubt.", "LDA": 40.7}, {"member": "ZrO₂", "note": "By formal charges, its ions' shifts give a polarisation in µC/cm² of 7.3 in r²SCAN+rVV10, 7.9 in PBEsol and 5.2 in the LDA. Its own record lists a doubt.", "LDA": 14.3}], "agreement": {"margin": 0.5, "all methods": {"on_each_member's_sign": {"agree": 5, "disagree": 0}, "on_each_pair's_order": {"agree": 10, "disagree": 0}}}}, {"quantity": "1000 over the mean static permittivity", "methods_and_checks": ["DFT in VASP at 0 K, in small ordered cells, from structures that the learned potential PET-MAD proposed. Each functional has its own relaxations. A ferroelectric cell's permittivity is that of one frozen domain. So a dopant or strain that makes it more polar can lower it here, and yet raise it at room temperature, by bringing the Curie point nearer. No such permittivity has a check against measurements. Of the checks against measurements that bear on such cells, r²SCAN+rVV10 passed 1 and missed 2, as the members' records say. None was of a superlattice. Undoped rutile TiO₂ is much too soft here. Its permittivity in r²SCAN+rVV10 is about 270 along a and 440 along c, against a measured 90 and 167 at room temperature, and 115 and 251 at 4 K (Samara and Peercy). So it probably turns polar too readily with strain or dopants. In PBEsol even the stress-free crystal distorts, by its vibration at (½, ½, ¼), which the real one doesn't."], "members": [{"member": "GeO₂", "note": "By formal charges, its ions' shifts give a polarisation in µC/cm² of 10.2 in r²SCAN+rVV10, 12.2 in PBEsol and 11.3 in the LDA. Its own record lists a doubt.", "LDA": 26.8}, {"member": "HfO₂", "note": "By formal charges, its ions' shifts give a polarisation in µC/cm² of 8.1 in r²SCAN+rVV10, 10 in PBEsol and 5.3 in the LDA. Its own record lists a doubt.", "LDA": 4.5}, {"member": "SiO₂", "note": "By formal charges, its ions' shifts give a polarisation in µC/cm² of 16.8 in r²SCAN+rVV10, 18 in PBEsol and 18.5 in the LDA. Its own record lists a doubt.", "LDA": 32.0}, {"member": "SnO₂", "note": "By formal charges, its ions' shifts give a polarisation in µC/cm² of 8.4 in r²SCAN+rVV10, 10.1 in PBEsol and 6.7 in the LDA. Its own record lists a doubt.", "LDA": 15.5}, {"member": "ZrO₂", "note": "By formal charges, its ions' shifts give a polarisation in µC/cm² of 7.3 in r²SCAN+rVV10, 7.9 in PBEsol and 5.2 in the LDA. Its own record lists a doubt.", "LDA": 9.1}]}, {"quantity": "the permittivity between fields of ±1 MV/cm normal to the layers", "methods_and_checks": ["DFT in VASP at 0 K, in small ordered cells, from structures that the learned potential PET-MAD proposed. Each functional has its own relaxations. Of the checks against measurements that bear on such cells, r²SCAN+rVV10 passed none and missed 1, as the members' records say. None was of a superlattice."], "members": [{"member": "GeO₂", "note": "Its own record lists a doubt.", "LDA": 25.4}, {"member": "HfO₂", "note": "Its own record lists a doubt.", "LDA": 62.6}, {"member": "SiO₂", "note": "Its own record lists a doubt.", "LDA": 21.8}, {"member": "SnO₂", "note": "Its own record lists a doubt.", "LDA": 24.5}, {"member": "ZrO₂", "note": "Its own record lists a doubt.", "LDA": 67.4}], "agreement": {"margin": 2.0, "all methods": {"on_each_member's_sign": {"agree": 5, "disagree": 0}, "on_each_pair's_order": {"agree": 9, "disagree": 0, "too_close_to_tell": 1}}}}, {"quantity": "the gap, in eV", "methods_and_checks": ["DFT in VASP at 0 K, in small ordered cells, from structures that the learned potential PET-MAD proposed. Each functional has its own relaxations, but for the hybrids and any G₀W₀, which are on the r²SCAN+rVV10 structures. Of the checks against measurements that bear on such cells, HSE06 passed 1 and missed none, as the members' records say. None was of a superlattice."], "members": [{"member": "GeO₂", "note": "Its own record lists a doubt.", "LDA": 1.77, "HSE06": 3.56, "dielectric-dependent hybrid": 3.47}, {"member": "HfO₂", "note": "Its own record lists a doubt.", "LDA": 2.26, "HSE06": 3.88, "dielectric-dependent hybrid": 3.83}, {"member": "SiO₂", "note": "Its own record lists a doubt.", "LDA": 1.64, "HSE06": 3.34, "dielectric-dependent hybrid": 3.39}, {"member": "SnO₂", "note": "Its own record lists a doubt.", "LDA": 1.9, "HSE06": 3.64, "dielectric-dependent hybrid": 3.63}, {"member": "ZrO₂", "note": "Its own record lists a doubt.", "LDA": 2.27, "HSE06": 3.88, "dielectric-dependent hybrid": 3.77}], "agreement": {"margin": 0.02, "all methods": {"on_each_member's_sign": {"agree": 5, "disagree": 0}, "on_each_pair's_order": {"agree": 9, "disagree": 0, "too_close_to_tell": 1}}}}]}